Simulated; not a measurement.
{"formula": "LaSn2Te4", "space_group": "Cmcm", "property": "plasma frequency and Fermi velocity", "method": {"name": "r²SCAN+rVV10", "program": "The DFT code and BoltzTraP2 26.3.1", "known_error": "In our tests on 28 metals, its plasma frequencies missed the measured ones by 13% in the median and were mostly too high, most of all in the magnets Fe and FeSn, at 1.7 and 2.6 times the measured."}, "notes": ["BoltzTraP2 interpolated the bands from 599 irreducible k-points. The sums over the Fermi surface are at 300 K, without spin–orbit coupling. The plasma frequency is Drude's, unscreened. All electrons are taken to have one mean free path λ, which isn't calculated. Correlations that make electrons heavier are left out."], "values": {"plasma_frequency_eV": 2.71, "rms_fermi_velocity_1e5_m_per_s": 4.56, "resistivity_times_mean_free_path_1e-16_ohm_m2": 31.9, "lowest_plasma_frequency_eV": 2.08, "highest_plasma_frequency_eV": 3.63, "resistivity_times_mean_free_path_along_best_axis_1e-16_ohm_m2": 18.7, "resistivity_times_mean_free_path_along_worst_axis_1e-16_ohm_m2": 50.9}, "structure": {"cell": {"a": 4.38, "b": 14.453, "c": 14.675}, "sites": [["La", "4c", 0, 0.1044, 0.25], ["Sn", "8f", 0, 0.3649, 0.0603], ["Te", "4a", 0, 0, 0], ["Te", "4c", 0, 0.4446, 0.25], ["Te", "8f", 0, 0.2777, 0.6265]], "relaxed_in": "r²SCAN+rVV10", "starting_structure": "a calculated one from the Alexandria database"}, "ground_state": {"method": "r²SCAN+rVV10", "program": "dft", "energy_above_hull_meV_per_atom": 93, "magnetic_order": "none"}, "notes_on_the_results": {"notes": ["The plasma frequency is 3.63 eV along c, 2.14 along b and 2.08 along a, with a root mean square of 2.71. On their own k-mesh, these sums have 0.45 states per eV and atom at the Fermi level.", "The resistivity times λ is 18.7 × 10⁻¹⁶ Ω m² along c, 47.8 along b and 50.9 along a, with a harmonic mean of 31.9."]}, "run_times": {"this_property": ["r²SCAN+rVV10 single point with band energies, 7 runs (14 atoms, 96 k-points): from 19 s (bands at 50 k-points) to 1.8 min (bands at 599 k-points) on 16 vCPUs, summing to 8.7 min.", "BoltzTraP2, band interpolation and Boltzmann transport, 4 runs (14 atoms, 4 bands): from 2 s (50 irreducible k-points) to 4 s (599 irreducible k-points) on 4 vCPUs (Intel Xeon), summing to 13 s.", "Together these used 2.3 vCPU-hours."]}}